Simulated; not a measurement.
{"formula": "Sc5PtIn4", "space_group": "P4/mmm", "property": "optical response and colour of a metal", "method": {"name": "r²SCAN", "program": "dft", "known_error": "In our tests on 21 metals, its reflectance near 633 nm missed the measured one by 4 percentage points in the median, but by 19 to 28 in copper, TiN and AuAl₂, and in an earlier test by 38 in VN."}, "notes": ["The spectrum is that of independent particles, without local fields or spin–orbit coupling. The free electrons' damping isn't calculated, but taken as 0.1 eV. The transitions between bands are smeared by 0.1 eV, and their lifetimes, which would smooth peaks and dips, are left out.", "A reflectance is a flat surface's at normal incidence, and the colour is that of its mirror reflection in daylight. They and ε are means over polarisations. The film is free-standing and has that mean ε, and the sunlight is AM1.5G. The sphere is far smaller than the wavelength, and a value for a range is a mean over photon energy.", "These are the figures of the magnetic order that is given, and can change much with that order. The plasma energy and colour can be far off if the moments are false.", "The lowest plasmon is taken as the first energy at which ε₁ rises through zero with an ε₂ under 2, or under 5 if that zero is sharp. The strongest peak of energy loss can lie far higher. Over 8 eV ε₁ often grazes zero, so the plasmon can be many eV wide, and another zero could have counted. Its energy hasn't been tested against measurement.", "The remaining notes are on the crystal's structure and ground state.", "r²SCAN can give a metal moments that are too large, or that the real one lacks, and can choose the wrong order."], "caution": "The crystal's structure or ground state is in some doubt; see the notes after the results.", "structure": {"cell": {"a": 3.239, "c": 20.501}, "sites": [["Sc", "1a", 0, 0, 0], ["Sc", "2g", 0, 0, 0.21], ["Sc", "2g", 0, 0, 0.4202], ["Pt", "1d", 0.5, 0.5, 0.5], ["In", "2h", 0.5, 0.5, 0.1049], ["In", "2h", 0.5, 0.5, 0.3138]], "relaxed_in": "r²SCAN", "starting_structure": "a calculated one from the Alexandria database"}, "values": {"unscreened_plasma_energy_of_free_electrons_eV": 4.04, "least_unscreened_plasma_energy_over_polarisations_eV": 3.64, "polarisation_of_plasmon_and_onset": "across c", "lowest_plasmon_eV": 12.71, "interband_onset_eV": null, "reflectance_percent": {"450 nm": 49, "550 nm": 47, "633 nm": 46, "650 nm": 46}, "permittivity_at_633_nm": {"ε1": 2.8, "ε2": 15}, "interband_ε2": {"0.5 eV": 46, "0.75 eV": 29, "1 eV": 27, "1.25 eV": 19, "1.5 eV": 16, "2 eV": 15, "3 eV": 12, "5 eV": 11}, "colour_CIELAB": {"L*": 74, "a*": -1, "b*": -2, "C*": 2}, "sunlight_absorbed_by_an_opaque_piece_percent": 46, "daylight_through_a_10_nm_film_percent": 28, "width_of_hyperbolic_range_eV": 0.0, "absorption_of_a_small_sphere_in_water_um2_per_um3": {"400 to 700 nm": 16, "700 to 1350 nm": 7.4}, "mean_interband_ε2_from_800_to_2500_nm": 26}, "ground_state": {"method": "r²SCAN", "program": "dft", "energy_above_hull_meV_per_atom": 35, "magnetic_order": "ferrimagnetic", "kind_of_order_is_decided_in_this_method": false}, "notes_on_the_results": {"notes": ["The free electrons' plasma energy is 4.04 eV (4.2 across c and 3.6 along c). The plasmon is given for light polarised across c, where the crystal conducts best. That polarisation's ε₁ first rises through zero at 1.57 eV, but with an ε₂ of 17 that is too damped to count as a plasmon. The lowest zero that is sharp, or has little loss, is the plasmon at 12.71 eV.", "Up to 8 eV, the mean ε₂ of the transitions between bands has a local peak of 14 at 4.5 eV. For light polarised across c, the ε₂ of the transitions between bands is already over 1 at 0.3 eV, the lowest energy that is looked at, so no onset is given. A clear window, in which it stays under 1 just above the plasmon, is looked for only where the plasmon lies under 5 eV.", "At 633 nm, depending on the polarisation, it reflects 47% across c and 45% along c, a contrast of 2 points.", "Between 0.5 and 5 eV, a small sphere of it in water absorbs with its most prominent peak at 3.72 eV, where its cross-section for each volume is 35 μm² per μm³ and ε is 0.39 + 9.4i for the polarisation that absorbs most. By 5 eV that cross-section has risen further, to 44. The sphere's plasmon needs ε₁ near −3.5 and a small ε₂.", "From 2.66 eV to 3.62 eV, ε₁ is negative for one polarisation and positive for another, and that is the widest of several such stretches. But to count as hyperbolic it has to be larger in size than ε₂ in both, and no such range is 0.05 eV wide. Within that stretch it comes nearest at 3.12 eV, where ε is −1.5 + 12i across c and 1.3 + 9.9i along c.", "The remaining notes are on the crystal's structure and ground state.", "The magnetic order is undecided, since the lowest states are too close to rank with confidence."]}, "run_times": {"this_property": ["r²SCAN single point with independent-particle optics (10 atoms, 484 k-points, 242-point k-mesh for the optics, 157 bands, k·p interpolation between the k-points, spin-polarised): 63 s on 16 vCPUs (AMD EPYC)."]}}